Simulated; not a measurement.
{"formula": "La5Rh2Ga5", "space_group": "C2/m", "property": "Bader charges", "method": {"name": "r²SCAN, with Bader's analysis of the density", "program": "our DFT code", "known_error": "In our tests on over 100 crystals, our DFT code's and VASP's mean charges of an element differed by 0.01 e in the median, and by about 0.3 e at most, in perchlorates, where our DFT code's match a calculation with all the electrons."}, "notes": ["Sites are numbered by element in the order of the structure's list, and are given only where an element's atoms differ by 0.05 e or more.", "A Bader charge is not an oxidation state: in a salt it's usually smaller, and in an alloy it also counts how the atoms share the space.", "Our own script averages the atoms' charges, and gives any maximum of the density on a bond between two like atoms of a non-metal or metalloid to those atoms.", "Electrons between the atoms, as in an electride, count as an atom's unless the density has a maximum there."], "structure": {"cell": {"a": 15.32, "b": 4.647, "c": 11.196, "beta": 131.65}, "sites": [["La", "2a", 0, 0, 0], ["La", "4i", 0.1274, 0, 0.4387], ["La", "4i", 0.1853, 0, 0.8332], ["Rh", "4i", 0.3307, 0, 0.726], ["Ga", "2d", 0, 0.5, 0.5], ["Ga", "4i", 0.2614, 0, 0.2929], ["Ga", "4i", 0.4636, 0, 0.1758]], "relaxed_in": "r²SCAN", "starting_structure": "a calculated one from the Alexandria database"}, "values": {"mean_charges_e": {"La": 1.27, "Rh": -1.24, "Ga": -0.78}, "charges_of_unlike_sites_e": {"La1": 1.42, "La2": 1.27, "La3": 1.2, "Ga1": -0.93, "Ga2": -0.54, "Ga3": -0.94}, "mean_basin_volumes_Å3": {"La": 24.2, "Rh": 24.5, "Ga": 25.5}}, "ground_state": {"method": "r²SCAN", "program": "our DFT code", "energy_above_hull_meV_per_atom": 104, "magnetic_order": "none"}, "run_times": {"this_property": ["Our DFT code, r²SCAN single point with Bader charges (12 atoms, 375 k-points): 36 s on 16 vCPUs (Intel Xeon)."]}}